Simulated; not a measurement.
{"formula": "Fe4CoSiB2", "space_group": "I4/mcm", "property": "optical response and colour of a metal", "method": {"name": "r²SCAN", "program": "dft", "known_error": "In our tests on 21 metals, its reflectance near 633 nm missed the measured one by 4 percentage points in the median, but by 19 to 28 in copper, TiN and AuAl₂, and in an earlier test by 38 in VN."}, "notes": ["The spectrum is that of independent particles, without local fields or spin–orbit coupling. The free electrons' damping isn't calculated, but taken as 0.1 eV. The transitions between bands are smeared by 0.1 eV, and their lifetimes, which would smooth peaks and dips, are left out.", "A reflectance is a flat surface's at normal incidence, and the colour is that of its mirror reflection in daylight. They and ε are means over polarisations. The film is free-standing and has that mean ε, and the sunlight is AM1.5G. The sphere is far smaller than the wavelength, and a value for a range is a mean over photon energy.", "These are the figures of the magnetic order that is given, and can change much with that order. The plasma energy and colour can be far off if the moments are false.", "The lowest plasmon is taken as the first energy at which ε₁ rises through zero with an ε₂ under 2, or under 5 if that zero is sharp. The strongest peak of energy loss can lie far higher. Over 8 eV ε₁ often grazes zero, so the plasmon can be many eV wide, and another zero could have counted. Its energy hasn't been tested against measurement.", "The remaining notes are on the crystal's structure and ground state.", "r²SCAN puts the magnetic metals Cr, Fe and Co too low in energy beside many of their compounds, so one that has been made can seem unstable, most of all where that element is among its competing phases.", "r²SCAN can give a metal moments that are too large, or that the real one lacks, and can choose the wrong order."], "structure": {"cell": {"a": 5.522, "c": 10.173}, "sites": [["Fe", "16l", 0.1661, 0.6661, 0.1396], ["Co", "4c", 0, 0, 0], ["Si", "4a", 0, 0, 0.25], ["B", "8h", 0.3792, 0.8792, 0]], "relaxed_in": "r²SCAN", "starting_structure": "a calculated one from the Materials Project"}, "values": {"unscreened_plasma_energy_of_free_electrons_eV": 3.94, "least_unscreened_plasma_energy_over_polarisations_eV": 3.88, "polarisation_of_plasmon_and_onset": "none, as they are those of the mean ε", "lowest_plasmon_eV": 22.67, "interband_onset_eV": null, "reflectance_percent": {"450 nm": 51, "550 nm": 52, "633 nm": 50, "650 nm": 50}, "permittivity_at_633_nm": {"ε1": 1.9, "ε2": 18}, "interband_ε2": {"0.5 eV": 71, "0.75 eV": 49, "1 eV": 29, "1.25 eV": 22, "1.5 eV": 18, "2 eV": 18, "3 eV": 11, "5 eV": 7.6}, "colour_CIELAB": {"L*": 77, "a*": -1, "b*": 1, "C*": 2}, "sunlight_absorbed_by_an_opaque_piece_percent": 42, "daylight_through_a_10_nm_film_percent": 24, "width_of_hyperbolic_range_eV": 0.0, "absorption_of_a_small_sphere_in_water_um2_per_um3": {"400 to 700 nm": 17, "700 to 1350 nm": 6.5}, "mean_interband_ε2_from_800_to_2500_nm": 35}, "ground_state": {"method": "r²SCAN", "program": "dft", "energy_above_hull_meV_per_atom": 82, "magnetic_order": "ferromagnetic"}, "notes_on_the_results": {"notes": ["The DFT code found the electrons' ground state again for the spectrum, with its own PAW datasets, at the structure that an earlier build had relaxed. The spectrum's ε₁ includes, at each photon energy, the part from the empty bands above those that are summed, and from the atoms' cores where their datasets allow that.", "The free electrons' plasma energy is 3.94 eV (3.9 across c and 4.0 along c). The mean ε₁ first rises through zero at 1.69 eV, but with an ε₂ of 18 that is too damped to count as a plasmon. The lowest zero that is sharp, or has little loss, is the plasmon at 22.67 eV.", "The mean ε₂ of the transitions between bands is already over 1 at 0.3 eV, the lowest energy that is looked at, so no onset is given. A clear window, in which it stays under 1 just above the plasmon, is looked for only where the plasmon lies under 5 eV.", "At 633 nm, depending on the polarisation, it reflects 49% across c and 53% along c, a contrast of 3 points by the unrounded values.", "The absorption of a small sphere of it in water has no strong, clear peak between 0.5 and 5 eV, but rises to 50 μm² per μm³ by 5 eV. The sphere's plasmon needs ε₁ near −3.5 and a small ε₂.", "From 6.83 eV to 7.37 eV, ε₁ is negative for one polarisation and positive for another, and that is the widest of several such stretches. But to count as hyperbolic it has to be larger in size than ε₂ in both, and no such range is 0.05 eV wide. Within that stretch it comes nearest at 7.08 eV, where ε is −0.42 + 6.6i across c and 1.0 + 7.5i along c."]}, "run_times": {"this_property": ["r²SCAN single point with independent-particle optics (16 atoms, 600 k-points, 104 empty bands, k·p interpolation between the k-points, spin-polarised): 82 s on 16 vCPUs (Intel Xeon)."]}}